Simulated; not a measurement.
{"formula": "HfPt5", "space_group": "Cmmm", "property": "electric field gradients and quadrupole couplings", "method": {"name": "r²SCAN", "program": "dft", "known_error": "These runs use's own PAW data, which differ from the ground state's."}, "notes": ["The gradients are for atoms at rest. Vzz is the tensor's principal value of largest size. A coupling is the size of eQVzz/h, for the isotope's tabulated quadrupole moment Q (Stone, IAEA, INDC(NDS)-0833, 2021). A site's number counts its element's sites in the structure's order.", "Spin–orbit coupling is left out, which can move the gradients at and beside Hf and Pt. In our tests it moved some heavy elements' by next to nothing, and Bi's in Bi₂Se₃ by over half."], "caution": "Some of these results are doubtful; see the notes after them.", "values": {"sites": {"Hf": {"Vzz_1e21_V_per_m2": 5.33, "asymmetry": 0.67, "isotope": "177Hf", "quadrupole_coupling_size_MHz": 434, "highest_NQR_line_MHz": 88.6}, "Pt1": {"Vzz_1e21_V_per_m2": -13.6, "asymmetry": 0.36, "Vzz_axis": "along b"}, "Pt2": {"Vzz_1e21_V_per_m2": -6.33, "asymmetry": 0.1, "Vzz_axis": "along c"}, "Pt3": {"Vzz_1e21_V_per_m2": -3.71, "asymmetry": 0.5, "Vzz_axis": "along a"}}}, "structure": {"cell": {"a": 3.951, "b": 12.014, "c": 4.013}, "sites": [["Hf", "2a", 0, 0, 0], ["Pt", "2c", 0.5, 0, 0.5], ["Pt", "4i", 0, 0.3388, 0], ["Pt", "4j", 0, 0.1675, 0.5]], "relaxed_in": "r²SCAN", "starting_structure": "a calculated one from the Alexandria database"}, "ground_state": {"method": "r²SCAN", "program": "dft", "energy_above_hull_meV_per_atom": 12, "magnetic_order": "none"}, "notes_on_the_results": {"notes": ["By Löwdin's projections in the DFT code, Pt1's d orbitals hold 8.96 electrons, and dxy + dx²−y² − (dxz + dyz)/2 − dz² is −0.02, with z along the axis of Vzz; Pt2's d orbitals hold 8.99 electrons, and dxy + dx²−y² − (dxz + dyz)/2 − dz² is +0.02, with z along the axis of Vzz; Pt3's d orbitals hold 8.97 electrons, and dxy + dx²−y² − (dxz + dyz)/2 − dz² is +0.02, with z along the axis of Vzz. These counts move charge from anions to cations, so they compare only between sites with like neighbours, and to about 0.03 electron. A positive imbalance makes Vzz more positive, but uneven p orbitals, which aren't counted, often outweigh it.", "The gradient at Pt1, Pt2 and Pt3 is what is left of large parts that cancel.", "At Hf, a coarser mesh of k-points may change the gradient by up to a quarter, or by 0.04 × 10²¹ V/m² where it is small.", "We haven't compared a gradient at Pt1, Pt2 and Pt3 with measurement, so the known error doesn't cover it."]}, "run_times": {"this_property": ["r²SCAN single point with electric field gradients (6 atoms, 4,200 k-points): 2.8 min on 4 vCPUs (Intel Xeon).", "r²SCAN single point with electric field gradients on a coarser k-mesh as a check (6 atoms, 1,920 k-points): 1.7 min on 4 vCPUs (Intel Xeon).", "r²SCAN single point (6 atoms, 900 k-points): 27 s on 4 vCPUs (AMD EPYC).", "Together these used 20 vCPU-minutes."]}}